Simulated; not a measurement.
{"formula": "K2SO3", "space_group": "P-3m1", "property": "electronic permittivity and Born charges", "method": {"name": "HSE06 perturbation theory, with the ions held, on the structure from r²SCAN", "program": "dft", "known_error": "In our tests of HSE06 on 19 crystals without moments, the electronic permittivity was typically 2% from the measured one, and at worst 35% too low."}, "notes": ["The indices and the reflectance, at normal incidence, hold well below the gap and above the vibrations, and the polarisability is by Clausius and Mossotti's relation. A single permittivity is a mean over directions, and the single index and the reflectance follow from the mean electronic permittivity. The principal indices are listed lowest first, and the birefringence is their spread.", "Tensors have x along a and y in the plane of a and b, and a Born tensor is that of the atom at its site's listed position, with a row for each direction of the field. An element's sites are numbered in the structure's order.", "The structure's stability wasn't tested in HSE06.", "The remaining notes are on the crystal's structure and ground state.", "The gap in r²SCAN is typically 20 to 30% too narrow, by our tests."], "values": {"electronic_permittivity": 2.34, "refractive_index": 1.53, "principal_refractive_indices": [1.505, 1.541, 1.541], "birefringence": 0.036, "reflectance_below_the_gap": 0.044, "electronic_polarisability_Å3_per_formula_unit": 7.84, "electronic_permittivity_tensor": [[2.37, 0, 0], [0, 2.37, 0], [0, 0, 2.27]], "born_charges_e": [{"site": "K1", "mean": 1.29, "tensor": [[1.31, 0, 0], [0, 1.31, 0], [0, 0, 1.26]]}, {"site": "K2", "mean": 1.21, "tensor": [[1.24, 0, 0], [0, 1.24, 0], [0, 0, 1.14]]}, {"site": "K3", "mean": 1.16}, {"site": "S", "mean": 2.08, "tensor": [[2.54, 0, 0], [0, 2.54, 0], [0, 0, 1.17]]}, {"site": "O", "mean": -1.5, "tensor": [[-1.99, 0.57, 0.69], [0.57, -1.33, -0.4], [0.25, -0.15, -1.18]]}]}, "structure": {"cell": {"a": 5.945, "c": 6.953}, "sites": [["K", "1a", 0, 0, 0], ["K", "1b", 0, 0, 0.5], ["K", "2d", "1/3", "2/3", 0.1724], ["S", "2d", "1/3", "2/3", 0.6795], ["O", "6i", 0.1973, 0.8027, 0.7682]], "relaxed_in": "r²SCAN", "starting_structure": "a calculated one from the Materials Project"}, "ground_state": {"method": "r²SCAN", "program": "dft", "energy_above_hull_meV_per_atom": 86, "magnetic_order": "none"}, "run_times": {"this_property": ["HSE06 single point (12 atoms, 18 k-points): 7 s on 16 vCPUs (AMD EPYC).", "HSE06 DFPT permittivity and Born charges with their ground state (12 atoms, 18 k-points, further k-points of its own for the field's response): 29 s on 16 vCPUs (AMD EPYC).", "Together these used 9.6 vCPU-minutes."]}}